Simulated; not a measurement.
{"formula": "Rb2Nd2PaS6", "space_group": "C2/m", "property": "refractive index and optical absorption", "method": {"name": "r²SCAN+rVV10 by independent particles, moved to HSE06's gap, without excitons, local fields, phonons or spin–orbit coupling", "program": "our DFT code", "known_error": "We have no test on magnets or with 4f electrons held in the core, and in our tests on 54 other crystals with direct gaps over 1.2 eV, it missed the refractive index measured below the gap by 3% on average."}, "notes": ["Spin–orbit coupling, which is left out, splits a partly filled f shell, and may change the gap and this spectrum markedly.", "The onsets share the error of HSE06's gap. We have no test on such magnets, and in our tests on four magnetic dioxides of actinides HSE06 missed the measured gap by 0.3 eV on average.", "Coordinates of k are in the reciprocal axes of the conventional cell.", "The remaining notes are on the crystal's structure and ground state.", "Few compounds of Pa have been made, so a missing competing phase is likelier than usual.", "Nd is calculated as trivalent, with its 4f electrons held in the core, so their moment and levels are left out. Its PAW file is pslibrary's, regenerated with an added f projector that was set by agreement with VASP.", "A partly filled 5f shell has several states in r²SCAN, and a calculation can end in one that is up to 0.1 eV per atom above the lowest, with another gap and another ranking of the magnetic orders.", "r²SCAN puts the filled 5f levels of protactinium too high and the empty ones too low, so the real gap may be much wider than r²SCAN's.", "The ground state's values with spin–orbit coupling are our DFT code's without it, plus the changes that VASP finds in r²SCAN, since our DFT code can't add it with our PAW files that hold 4f electrons in the core.", "r²SCAN+rVV10 can choose the wrong magnetic order, or give one to a crystal that really has none."], "caution": "Some of these results are doubtful; see the notes after them.", "structure": {"cell": {"a": 7.174, "b": 12.367, "c": 8.104, "beta": 107.41}, "sites": [["Rb", "4g", 0, 0.1697, 0], ["Nd", "4h", 0, 0.3342, 0.5], ["Pa", "2c", 0, 0, 0.5], ["S", "4i", 0.2543, 0, 0.3069], ["S", "8j", 0.2255, 0.1621, 0.693]], "relaxed_in": "r²SCAN+rVV10", "starting_structure": "a calculated one from the Alexandria database"}, "values": {"refractive_index_at_long_wavelengths": 2.12, "electronic_permittivity": 4.48, "refractive_index_at_589_nm": 2.38, "refractive_index_at_589_nm_by_polarisation": {"nearly perpendicular to the ab plane": 2.04, "at 4° from a": 2.45, "along b": 2.64}, "birefringence_at_long_wavelengths": 0.196, "birefringence_at_589_nm": 0.609, "abbe_number": null, "onset_of_direct_absorption_at_1_per_μm_eV": 1.93, "onset_above_band_gap_eV": 0.06, "onset_of_direct_absorption_at_10_per_μm_eV": 2.1, "direct_absorption_at_589_nm_per_μm": 10, "efficiency_of_an_ideal_solar_cell_0.5_μm_thick_by_direct_absorption_percent": 21.0}, "ground_state": {"method": "r²SCAN+rVV10", "program": "our DFT code", "energy_above_hull_meV_per_atom": 27, "magnetic_order_without_4f_moments": "ferromagnetic", "kind_of_order_is_decided_in_this_method": false}, "notes_on_the_results": {"notes": ["Every transition is moved up by 1.26 eV, which makes the least direct gap 1.87 eV, as in HSE06. That is also its band gap.", "The transition across r²SCAN+rVV10's least direct gap, at the zone-boundary point k = (0, 1, 0), is weak: its Kane energy 2|p|²/m is 0.04 eV, as a mean over polarisations. The first transition at that point whose mean Kane energy is 1 eV or more lies 2.63 eV higher.", "Some polarisation reaches 1 per μm at 1.89 eV, but from 3.31 to 3.75 eV none does, and only at 4.40 eV do they all. The first polarisation lies at 8° from a and the last along b, 90° apart. In between, the strongest absorption falls back to 0.12 per μm, at 3.37 eV.", "Up to 9 eV, the mean ε₂, smoothed by 0.1 eV, has peaks of 1.5 at 2.1 eV, 6.2 at 4.9 eV, 5.3 at 5.5 eV and 7.2 at 8.0 eV.", "Light of 589 nm lies above the direct gap, so the index there is the real part of a complex one, which we haven't tested and which can change fast with the wavelength. The mean index doesn't rise from 656 nm to 486, where it is 2.35 and 2.13, so it has no Abbe number.", "Sunlight (AM1.5G) offers 17.8 mA/cm² above the band gap of 1.87 eV, of which a film 500 nm thick on a mirror, with no reflection at its front, absorbs 14.6. With only the radiative loss of a perfect absorber with that gap, a film's efficiency would be 21.0%. That is as uncertain as the absorption near the edge.", "The shift exceeds the gap that it corrects, so the strength of the absorption near the edge is uncertain. Where that absorption is strong, the index is uncertain too, even at long wavelengths. In a magnet one shift for all transitions is crude, and those within an ion's own shell, which colour many such crystals, are missing. With Pa, spin–orbit coupling could lower the edge by anything from almost nothing to about 1.2 eV, and no value from this spectrum is corrected for that. If p, d or f levels of Pa form a band edge, spin–orbit coupling mixes them, which can brighten a weak or forbidden transition, though not one that parity forbids, and can shrink the spread between polarisations. The 4f electrons of Nd are held in the core, so every transition from or to them is missing, and the real crystal can absorb light below these onsets. r²SCAN+rVV10 misplaces the f levels of Pa, so the transitions from or to them are unreliable.", "A weaker band lies below the main absorption, and the onset at 1 per μm may be either's.", "The remaining notes are on the crystal's structure and ground state.", "The ground state's moments on protactinium are the spins alone, without the orbital moments that spin–orbit coupling brings. The real moments on protactinium, and their order, may be quite different, or they may vanish.", "The magnetic order is undecided, since the lowest states are too close to rank with confidence.", "The ground state's band edges weren't searched for again with spin–orbit coupling, so its gap with that may be too wide."]}, "run_times": {"this_property": ["Our DFT code, HSE06 single point with band energies, 2 runs (11 atoms, 3×3×3 k-mesh, bands at 6 k-points, spin-polarised): 4.2 to 4.5 min each on 16 vCPUs (Intel Xeon).", "Our DFT code, PBEsol+U single point, 2 runs (11 atoms, 8 k-points, spin-polarised): 16 to 37 s each on 4 vCPUs (Intel Xeon).", "Our DFT code, PBEsol+U search for the lowest filling of the orbitals (11 atoms, 8 k-points, spin-polarised, light settings): 2.3 min on 4 vCPUs (Intel Xeon).", "Our DFT code, r²SCAN+rVV10 single point with independent-particle optics, 2 runs (11 atoms, 108 k-points, spin-polarised): 46 s (1 k-point for the optics, 41 empty bands) and 6.1 min (82 empty bands, k·p interpolation between the k-points) on 16 vCPUs (Intel Xeon).", "Together these used 4.4 vCPU-hours."]}}